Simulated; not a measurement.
{"formula": "AgTeSe2", "space_group": "I4mm", "property": "optical response and colour of a metal", "method": {"name": "r²SCAN", "program": "dft", "known_error": "In our tests on 21 metals, its reflectance near 633 nm missed the measured one by 4 percentage points in the median, but by 19 to 28 in copper, TiN and AuAl₂, and in an earlier test by 38 in VN."}, "notes": ["The spectrum is that of independent particles, without local fields or spin–orbit coupling. The free electrons' damping isn't calculated, but taken as 0.1 eV. The transitions between bands are smeared by 0.1 eV, and their lifetimes, which would smooth peaks and dips, are left out.", "A reflectance is a flat surface's at normal incidence, and the colour is that of its mirror reflection in daylight. They and ε are means over polarisations. The film is free-standing and has that mean ε, and the sunlight is AM1.5G. The sphere is far smaller than the wavelength, and a value for a range is a mean over photon energy. The dip is the lowest clear local minimum from 390 to 750 nm, and its place is only rough.", "r²SCAN puts the filled d bands of Ag too high, so any transitions from them begin too low, in a true metal by some tenths of an eV.", "The lowest plasmon is taken as the first energy at which ε₁ rises through zero with an ε₂ under 2, or under 5 if that zero is sharp. The strongest peak of energy loss can lie far higher. Over 8 eV ε₁ often grazes zero, so the plasmon can be many eV wide, and another zero could have counted. Its energy hasn't been tested against measurement."], "caution": "The crystal's structure or ground state is in some doubt; see the notes after the results.", "values": {"unscreened_plasma_energy_of_free_electrons_eV": 5.95, "least_unscreened_plasma_energy_over_polarisations_eV": 0.49, "polarisation_of_plasmon_and_onset": "across c", "lowest_plasmon_eV": 16.5, "interband_onset_eV": null, "reflectance_percent": {"450 nm": 74, "550 nm": 72, "633 nm": 72, "650 nm": 74}, "permittivity_at_633_nm": {"ε1": -0.84, "ε2": 30}, "dip_in_reflectance": {"wavelength_nm": 490, "reflectance_percent": 69}, "interband_ε2": {"0.5 eV": 101, "0.75 eV": 37, "1 eV": 18, "1.25 eV": 12, "1.5 eV": 13, "2 eV": 30, "3 eV": 6.3, "5 eV": 4.9}, "plasmonic_quality_−ε1/ε2_at_633_nm": 0.03, "colour_CIELAB": {"L*": 88, "a*": 1, "b*": -2, "C*": 2}, "sunlight_absorbed_by_an_opaque_piece_percent": 25, "daylight_through_a_10_nm_film_percent": 17, "width_of_hyperbolic_range_eV": 1.16, "absorption_of_a_small_sphere_in_water_um2_per_um3": {"400 to 700 nm": 16, "700 to 1350 nm": 1.4}, "mean_interband_ε2_from_800_to_2500_nm": 32}, "structure": {"cell": {"a": 4.113, "c": 11.483}, "sites": [["Ag", "2a", 0, 0, 0], ["Te", "2a", 0, 0, 0.2616], ["Se", "2a", 0, 0, 0.4917], ["Se", "2a", 0, 0, 0.7546]], "relaxed_in": "r²SCAN", "starting_structure": "a calculated one from the Alexandria database"}, "ground_state": {"method": "r²SCAN", "program": "dft", "energy_above_hull_meV_per_atom": 69, "magnetic_order": "none"}, "notes_on_the_results": {"notes": ["The free electrons' plasma energy is 5.95 eV (7.3 across c and 0.5 along c). The plasmon is given for light polarised across c, where the crystal conducts best. That polarisation's ε₁ first rises through zero at 4.24 eV, but with an ε₂ of 3.5 that is too damped to count as a plasmon. With such a loss a zero counts only if its width is under a fifth of its energy, and this one's width is 1.35 eV. The lowest zero that is sharp, or has little loss, is the plasmon at 16.50 eV.", "Up to 8 eV, the mean ε₂ of the transitions between bands has local peaks of 107 at 0.5 eV, 30 at 2.0 eV and 5.0 at 4.5 eV. For light polarised across c, the ε₂ of the transitions between bands is already over 1 at 0.3 eV, the lowest energy that is looked at, so no onset is given. A clear window, in which it stays under 1 just above the plasmon, is looked for only where the plasmon lies under 5 eV.", "At 633 nm, by axis, ε is −12 + 8.8i across c and 22 + 73i along c. Depending on the polarisation, it reflects 74% across c and 69% along c, a contrast of 5 points.", "Between 0.5 and 5 eV, a small sphere of it in water absorbs with its most prominent peak at 3.51 eV, where its cross-section for each volume is 100 μm² per μm³ and ε is −3.4 + 2.9i for the polarisation that absorbs most. The sphere's plasmon needs ε₁ near −3.5 and a small ε₂.", "From 0.60 eV to 1.76 eV the crystal is hyperbolic: ε₁ is negative for one polarisation and positive for another, and in both larger in size than ε₂. The loss matters least at 1.36 eV, where ε is −39 + 12i across c and 45 + 14i along c. Its lower end is set by the negative ε₁, and just beyond it ε is −167 + 169i across c. Its upper end is set by the positive ε₁, and just beyond it ε is 50 + 51i along c.", "The remaining notes are on the crystal's structure and ground state.", "The crystal's relaxation began in space group Imm2 with 4 atoms in the primitive cell, and ended within 0.03 Å of the higher symmetry of space group I4mm.", "Another structure of this formula, one from Alexandria in space group P4/mmm, lies 19 meV per atom below the crystal."]}, "run_times": {"this_property": ["r²SCAN single point with independent-particle optics (4 atoms, 800 k-points, 400-point k-mesh for the optics, 63 bands, k·p interpolation between the k-points): 61 s on 4 vCPUs (Intel Xeon)."]}}